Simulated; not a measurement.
{"formula": "SrCuSF", "space_group": "P4/nmm", "property": "electric field gradients and quadrupole couplings", "method": {"name": "r²SCAN", "program": "dft", "known_error": "In our tests on 74 crystals, 83 quadrupole couplings of various elements lay typically 10% from the measured ones, and within 25% four times in five, though small ones can be far off."}, "notes": ["The gradients are for atoms at rest. Vzz is the tensor's principal value of largest size. A coupling is the size of eQVzz/h, for the isotope's tabulated quadrupole moment Q (Stone, IAEA, INDC(NDS)-0833, 2021).", "The remaining notes are on the crystal's structure and ground state.", "r²SCAN puts Cu's and Ag's filled d levels too high, so such a compound's gap is typically 0.6 to 1.1 eV too narrow, and can close."], "structure": {"origin_choice": 2, "cell": {"a": 3.935, "c": 8.663}, "sites": [["Sr", "2c", 0.25, 0.25, 0.3308], ["Cu", "2a", 0.75, 0.25, 0], ["S", "2c", 0.25, 0.25, 0.8396], ["F", "2b", 0.75, 0.25, 0.5]], "relaxed_in": "r²SCAN", "starting_structure": "a calculated one from the Materials Project"}, "values": {"sites": {"Sr": {"Vzz_1e21_V_per_m2": -0.046, "asymmetry": 0.0, "isotope": "87Sr", "quadrupole_coupling_size_MHz": 0.337, "highest_NQR_line_MHz": 0.056}, "Cu": {"Vzz_1e21_V_per_m2": 0.46, "asymmetry": 0.0, "Vzz_axis": "along c", "isotope": "63Cu", "quadrupole_coupling_size_MHz": 2.43, "highest_NQR_line_MHz": 1.22}, "S": {"Vzz_1e21_V_per_m2": -0.45, "asymmetry": 0.0, "isotope": "33S", "quadrupole_coupling_size_MHz": 0.748, "highest_NQR_line_MHz": 0.374}, "F": {"Vzz_1e21_V_per_m2": 1.56, "asymmetry": 0.0}}}, "ground_state": {"method": "r²SCAN", "program": "dft", "energy_above_hull_meV_per_atom": 0, "magnetic_order": "none"}, "notes_on_the_results": {"notes": ["By Löwdin's projections, Cu's d orbitals hold 9.83 electrons, and dxy + dx²−y² − (dxz + dyz)/2 − dz² is +0.01, with z along the axis of Vzz. These counts move charge from anions to cations, so they compare only between sites with like neighbours, and to about 0.03 electron. A positive imbalance makes Vzz more positive, but uneven p orbitals, which aren't counted, often outweigh it."]}, "run_times": {"this_property": ["r²SCAN single point with electric field gradients (8 atoms, 294 k-points): 5 s on 4 vCPUs (AMD EPYC).", "r²SCAN single point (8 atoms, 294 k-points): 5 s on 4 vCPUs (AMD EPYC).", "Together these used 40 vCPU-seconds."]}}